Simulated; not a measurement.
{"series": "CO* → C* + O* on NbSi₂(10-12)", "what_changes": "the layer that covers the face", "about": "These values are gathered from the members' own records, and the series may have further members that aren't given here. A pair of members is compared in the methods that have both. The methods disagree on it if two put it in opposite orders, each by more than any stated margin, and it's otherwise too close to tell if one is within that margin. Signs are counted likewise. A percentage is null where the mean size is within the margin. Agreement between methods doesn't show that they're right.", "quantities": [{"quantity": "the top above the free molecule, in eV", "methods_and_checks": ["Plane-wave PAW DFT. rev-vdW-DF2 made the structures and vibrations, from starts that learned potentials proposed, and r²SCAN+rVV10, optB88-vdW and RPBE are single points on those structures. optB88-vdW is close kin to rev-vdW-DF2, so their agreement shows little. RPBE has no dispersion, so it binds large fragments too weakly, to the slab and to each other. A star marks what is adsorbed. Energies are electronic, with no zero-point energy unless they say so. PET-MAD ran with D3 dispersion. A covered cell keeps its whole layer, and no barrier to getting through that is counted. Against 15 barriers of small molecules on Ru, Rh, Ir and NiAl, derived from measurements (three are those of functionals that match molecular beams, one of them RPBE), the mean absolute error was 0.41 eV (46% of the mean size) in rev-vdW-DF2, 0.50 (55%) in r²SCAN+rVV10, 0.35 (39%) in optB88-vdW and 0.16 (18%) in RPBE. On average rev-vdW-DF2 put the 7 from the gas 0.56 eV (77%) too low, the 5 splittings on the surface 0.29 eV (31%) too low and the 3 recombinations 0.28 eV (22%) too high. In rev-vdW-DF2, 29 differences between them of over 0.2 eV (0.87 on average) were 58% off, and 86% had the right sign. So rev-vdW-DF2 missed our pass mark (0.2 eV and 25%, with differences under 50% off and 85% right in sign). RPBE met it. Trends between faces are barely tested. No measured case had a halogen, a precursor or a large ligand, or was on Mo or a silicide. That check is of clean faces. Among spectators only two values were checked, water's binding among O on Ru and CO's barrier to burning among O on Rh (with 0.44 of a layer, against the measured 0.5), and the mean absolute error was 0.18 eV (20% of the mean size) in rev-vdW-DF2, 0.33 (37%) in r²SCAN+rVV10, 0.18 (21%) in optB88-vdW and 0.27 (30%) in RPBE. These are too few for a pass."], "members": [{"member": "none", "rev-vdW-DF2": -0.37, "r²SCAN+rVV10": -0.32, "optB88-vdW": -0.35, "RPBE": 0.41}, {"member": "O*, 18 in the cell, or 11.7 a nm²", "note": "Its own record lists doubts. ", "rev-vdW-DF2": -0.98, "r²SCAN+rVV10": -1.32, "optB88-vdW": -0.95, "RPBE": -0.18}, {"member": "Si*, 21 in the cell, or 13.7 a nm²", "note": "Its own record lists doubts. ", "rev-vdW-DF2": -0.32, "r²SCAN+rVV10": -0.52, "optB88-vdW": -0.39, "RPBE": 0.44}], "agreement": {"margin": 0.05, "all methods but RPBE": {"on_each_member's_sign": {"agree": 3, "disagree": 0}, "on_each_pair's_order": {"agree": 2, "disagree": 0, "too_close_to_tell": 1}}, "all methods": {"on_each_member's_sign": {"agree": 1, "disagree": 2}, "on_each_pair's_order": {"agree": 2, "disagree": 0, "too_close_to_tell": 1}}, "r²SCAN+rVV10 against rev-vdW-DF2": {"on_each_member's_sign": {"agree": 3, "disagree": 0}, "on_each_pair's_order": {"agree": 2, "disagree": 0, "too_close_to_tell": 1}, "mean_difference": -0.163, "mean_absolute_difference_as_percent_of_the_mean_size": 35.3, "mean_absolute_difference_in_changes_between_members_as_percent_of_their_mean_size": 59.1}, "optB88-vdW against rev-vdW-DF2": {"on_each_member's_sign": {"agree": 3, "disagree": 0}, "on_each_pair's_order": {"agree": 2, "disagree": 0, "too_close_to_tell": 1}, "mean_difference": -0.00667, "mean_absolute_difference_as_percent_of_the_mean_size": 7.2, "mean_absolute_difference_in_changes_between_members_as_percent_of_their_mean_size": 15.2}, "RPBE against rev-vdW-DF2": {"on_each_member's_sign": {"agree": 1, "disagree": 2}, "on_each_pair's_order": {"agree": 2, "disagree": 0, "too_close_to_tell": 1}, "mean_difference": 0.78, "mean_absolute_difference_as_percent_of_the_mean_size": 140.1, "mean_absolute_difference_in_changes_between_members_as_percent_of_their_mean_size": 6.1}}}]}